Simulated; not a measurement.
{"formula": "BaInGaF6", "space_group": "P3m1", "property": "point defect", "of": {"defect": "F vacancy", "site": ["F", "3d", 0.5093, 0.4907, 0.9032]}, "method": {"name": "DD-RSH-CAM supercell at one k-point, with the atoms held where r²SCAN left them after a search in PBEsol, and corrected for its size", "program": "VASP 6.6.1, with our DFT code for the band gap and the permittivities, and pydefect 0.10.1 for the correction", "known_error": "Seven anion vacancies' levels were 0.2 eV from measured ones on average."}, "notes": ["VASP then ran DD-RSH-CAM on four of the defect's structures and on the perfect cell, with the atoms held. Those are the states that were stable in r²SCAN or might become so, and the hybrid hasn't tested any other charge. The valence-band top is the perfect cell's highest level, moved by r²SCAN's step from its k-point to the true top, and the gap of 6.4 eV is DD-RSH-CAM's by our DFT code. DD-RSH-CAM's share of exact exchange falls from 100% at short range to 34% at long range, which is the inverse of the crystal's electronic permittivity, and is half way between at 0.3 Å.", "In our tests on seven alkali halides, DD-RSH-CAM's gap was within 0.45 eV of the measured one in five, and 0.8 and 1.3 eV too wide in the two fluorides. So this gap may be too wide, and levels may lie nearer one edge or both than is given.", "The remaining notes are on the crystal's structure and ground state.", "The gap of a halide in r²SCAN is typically 25 to 35% too narrow, by our tests."], "caution": "Some of these results are doubtful; see the notes after them.", "structure": {"cell": {"a": 5.736, "c": 4.709}, "sites": [["Ba", "1a", 0, 0, 0], ["In", "1b", "1/3", "2/3", 0.4682], ["Ga", "1c", "2/3", "1/3", 0.6732], ["F", "3d", 0.5093, 0.4907, 0.9032], ["F", "3d", 0.8302, 0.1698, 0.4653]], "relaxed_in": "r²SCAN", "starting_structure": "a calculated one from the Alexandria database"}, "values": {"host_band_gap_eV": 6.35, "stable_charges": [1, -1], "transition_levels": [{"charges": "+1/-1", "above_valence_band_eV": 3.56, "below_conduction_band_eV": 2.79}]}, "ground_state": {"method": "r²SCAN", "program": "our DFT code", "energy_above_hull_meV_per_atom": 43, "magnetic_order": "none"}, "notes_on_the_results": {"notes": ["Charges from +1 to −1 were calculated, in a supercell of 54 atoms whose images lie 9.9 Å apart. There, at one mean-value k-point, away from Γ, VASP relaxed six defect structures with PBEsol, and then, with r²SCAN, the best at each charge that the defect held. A relaxation stops, often at its first step in the second functional, once it is predicted to gain under 4 meV more in the first or 8 meV in the second, and that gain is counted. One that runs out of steps may have up to 50 meV left. The size correction (after Kumagai and Oba) uses a static permittivity of 19 to 29 by axis. Of two sites it is on the one that is lowest at a charge of +1, by 0.13 eV in PBEsol. Its other charges were started only there, and on another site its levels may differ.", "As the Fermi level rises through the gap, the defect's charge goes from +1 to −1. (+1/−1) lies 3.56 eV above the valence-band top and 2.79 eV below the conduction-band bottom. It takes more than one electron at once (negative U), and there the charge 0 lies 0.35 eV higher.", "Counting from the valence-band top, the study from r²SCAN's energies, in HSE06's gap of 4.8 eV, has (+1/0) unsettled at 2.27 eV; (0/−1) at 2.54 eV. That puts (0/−1) 2.27 eV below HSE06's conduction-band bottom. That study's energy at a charge of 0 isn't plain r²SCAN's, whose self-interaction tends to spread a carrier. The trapped hole's energy is taken from its orbital, as calculated in the same structure without that carrier.", "At a charge of +1, its nearest Ga (at first 1.90 Å away) moves about 0.15 Å outwards. At a charge of −1, its nearest Ga (at first 1.90 Å away) moves about 0.5 Å inwards.", "At a charge of −1, DD-RSH-CAM leaves a force of 0.9 eV/Å, net of any in the perfect cell, on an atom, so that state might gain up to some tenths of an eV by relaxing. With self-interaction taken out, the study in r²SCAN traps a hole 2.54 eV from the valence-band top, at a charge of 0. Methods can differ by half an eV or more on such a carrier, even on one structure."]}, "run_times": {"this_property": ["Our DFT code, r²SCAN DFPT permittivity and Born charges with their ground state (9 atoms, 80 k-points, further k-points of its own for the field's response): 17 s on 4 vCPUs (AMD EPYC).", "Our DFT code, RPA@r²SCAN dielectric matrix at one q-point with its ground state (9 atoms, 9 k-points, 1,204 empty bands, 150 eV screening cutoff): 34 s on 16 vCPUs (Intel Xeon).", "Our DFT code, DD-RSH-CAM single point (9 atoms, 48 k-points): 25 s on 16 vCPUs (Intel Xeon).", "Our DFT code, r²SCAN single point (9 atoms, 80 k-points): 8 s on 4 vCPUs (Intel Xeon).", "Our DFT code, HSE06 single point (9 atoms, 48 k-points): 15 s on 16 vCPUs (Intel Xeon).", "Our DFT code, r²SCAN single point with band energies (9 atoms, 150 k-points, bands at 4 k-points): 9 s on 4 vCPUs (Intel Xeon).", "Our DFT code, r²SCAN DFPT Γ-point phonons, permittivity and Born charges with their ground state (9 atoms, 80 k-points, further k-points of its own for the field's response): 34 s on 16 vCPUs (Intel Xeon).", "pydefect, finite-size charge corrections, 11 runs: 2 to 3 s each on 4 vCPUs, summing to 23 s.", "Its runs, timed or not, include those on the perfect crystal, and the semilocal search for the defect's structures."]}}